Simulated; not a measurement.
{"formula": "KHgSbBr6", "space_group": "P312", "property": "Mössbauer parameters", "of": {"nucleus": "121Sb"}, "method": {"name": "r²SCAN+rVV10", "program": "dft", "known_error": "In our tests its isomer shifts missed 16 measured ones by 0.5 mm/s on average, and its quadrupole couplings missed 83 measured ones of various elements, three of them Sb's, by 10% in the median."}, "notes": ["The parameters are for atoms at rest. Velocities are for the γ ray of 37.13 keV. The coupling is eQVzz, for the ground level's tabulated quadrupole moment Q of −543 mb (Stone, IAEA, INDC(NDS)-0833, 2021).", "The isomer shift is against InSb, from the density at the nucleus by a straight line that is fitted to the measured shifts of 16 sites. In our tests that line put InSb itself at +0.47 mm/s, and not at zero. How well it ranks similar crystals hasn't been tested.", "Spin–orbit coupling is left out, which can move the gradients at and beside Hg and Sb. In our tests it moved some heavy elements' by next to nothing, and Bi's in Bi₂Se₃ by over half.", "The remaining notes are on the crystal's structure and ground state.", "The gap of a halide in r²SCAN+rVV10 is typically 25 to 35% too narrow, by our tests."], "values": {"sites": {"Sb": {"isomer_shift_mm_per_s": -9.9, "quadrupole_coupling_mm_per_s": -0.02, "Vzz_1e21_V_per_m2": 0.041, "asymmetry": 0, "Vzz_axis": "along c"}}}, "structure": {"cell": {"a": 7.234, "c": 6.899}, "sites": [["K", "1a", 0, 0, 0], ["Hg", "1d", "1/3", "2/3", 0.5], ["Sb", "1f", "2/3", "1/3", 0.5], ["Br", "6l", 0.3693, -0.0002, 0.2629]], "relaxed_in": "r²SCAN+rVV10", "starting_structure": "a calculated one from the Alexandria database"}, "ground_state": {"method": "r²SCAN+rVV10", "program": "dft", "energy_above_hull_meV_per_atom": 46, "magnetic_order": "none"}, "notes_on_the_results": {"notes": ["By Löwdin's projections, Sb's valence shell holds 1.98 s and 2.10 p electrons, of which the p orbital along the axis of Vzz holds 0.70 electrons, and the two across it 0.70 each on average. These counts move charge from anions to cations, so they compare only between sites with like neighbours, and to about 0.03 electron. In our tests an imbalance of under 0.2 electron followed the gradient poorly. In a few test crystals an s electron was worth about −19 mm/s of shift, and a p electron +1."]}, "run_times": {"this_property": ["r²SCAN+rVV10 single point with electric field gradients (9 atoms, 150 k-points): 31 s on 4 vCPUs (Intel Xeon).", "r²SCAN+rVV10 single point (9 atoms, 150 k-points): 39 s on 4 vCPUs (Intel Xeon).", "Together these used 4.7 vCPU-minutes."]}}